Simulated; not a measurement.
{"formula": "C12H12AgCuN3O7", "space_group": "P-1", "property": "refractive index and optical absorption", "method": {"name": "r²SCAN+rVV10 by independent particles, moved to HSE06's gap, without excitons, local fields, phonons or spin–orbit coupling", "program": "dft", "known_error": "We have no test on magnets, and in our tests on 54 other crystals with direct gaps over 1.2 eV, it missed the refractive index measured below the gap by 3% on average."}, "notes": ["The onsets share the error of HSE06's gap. In our tests on nine magnetic oxides of copper, HSE06's gap was always wider than the measured one, by 1.4 eV on average.", "Coordinates of k are in the reciprocal axes of the conventional cell.", "The remaining notes are on the crystal's structure and ground state.", "Without a U, the gap in r²SCAN+rVV10 of a compound with moments on an open d shell can be several times too narrow.", "r²SCAN+rVV10 can choose the wrong magnetic order, or give one to a crystal that really has none."], "caution": "Some of these results are doubtful; see the notes after them.", "values": {"refractive_index_at_long_wavelengths": 1.71, "electronic_permittivity": 2.93, "refractive_index_at_589_nm": 1.74, "refractive_index_at_589_nm_by_polarisation": {"at 34° from b": 1.55, "at 29° from a": 1.71, "at 33° from c": 1.94}, "birefringence_at_long_wavelengths": 0.357, "birefringence_at_589_nm": 0.389, "abbe_number": 33, "onset_of_direct_absorption_at_1_per_μm_eV": 4.22, "onset_above_band_gap_eV": 0.49, "onset_of_direct_absorption_at_10_per_μm_eV": 4.94, "direct_absorption_at_589_nm_per_μm": 0, "efficiency_of_an_ideal_solar_cell_0.5_μm_thick_by_direct_absorption_percent": 0.1}, "structure": {"cell": {"a": 7.651, "b": 8.145, "c": 13.369, "alpha": 90.1, "beta": 99.33, "gamma": 116.65}, "sites": [["Ag", "2i", 0.0831, 0.0984, 0.3184], ["Cu", "2i", 0.1, 0.5553, 0.8338], ["C", "2i", 0.0734, 0.6703, 0.354], ["C", "2i", 0.0814, 0.879, 0.1161], ["C", "2i", 0.0849, 0.7794, 0.0314], ["C", "2i", 0.0911, 0.3051, 0.0447], ["C", "2i", 0.1186, 0.3556, 0.6323], ["C", "2i", 0.1354, 0.29, 0.5391], ["C", "2i", 0.2507, 0.7753, 0.4354], ["C", "2i", 0.2641, 0.7651, 0.0293], ["C", "2i", 0.2724, 0.2907, 0.0287], ["C", "2i", 0.2943, 0.4369, 0.7091], ["C", "2i", 0.432, 0.8536, 0.1173], ["C", "2i", 0.4862, 0.4599, 0.6837], ["O", "2i", 0.1022, 0.6063, 0.276], ["O", "2i", 0.1041, 0.3977, 0.1232], ["O", "2i", 0.1763, 0.8027, 0.7464], ["O", "2i", 0.2874, 0.6817, 0.9576], ["O", "2i", 0.2948, 0.4896, 0.7976], ["O", "2i", 0.2984, 0.0191, 0.647], ["O", "2i", 0.4366, 0.8391, 0.6838], ["N", "2i", 0.0845, 0.9649, 0.1861], ["N", "2i", 0.151, 0.2371, 0.4621], ["N", "2i", 0.3074, 0.8873, 0.6914], ["H", "2i", 0.2348, 0.8777, 0.4805], ["H", "2i", 0.235, 0.1521, -0.0013], ["H", "2i", 0.2705, 0.6783, 0.4872], ["H", "2i", 0.3377, 0.3841, 0.9714], ["H", "2i", 0.3837, 0.8423, 0.4017], ["H", "2i", 0.3814, 0.33, 0.0987], ["H", "2i", 0.3805, 0.8056, 0.1884], ["H", "2i", 0.3978, 0.4931, 0.2489], ["H", "2i", 0.4703, 0.3317, 0.649], ["H", "2i", 0.4473, 0.1782, 0.8911], ["H", "2i", 0.4859, 1.0032, 0.1222], ["H", "2i", 0.4706, 0.4368, 0.3718]], "relaxed_in": "r²SCAN+rVV10", "starting_structure": "a measured one from the Crystallography Open Database"}, "ground_state": {"method": "r²SCAN+rVV10", "program": "dft", "energy_above_hull_meV_per_atom": 371, "magnetic_order": "ferromagnetic", "kind_of_order_is_decided_in_this_method": false}, "notes_on_the_results": {"notes": ["Every transition is moved up by 2.11 eV, which makes the least direct gap 3.74 eV, as in HSE06. That is also its band gap, to within 0.02 eV.", "The transition across r²SCAN+rVV10's least direct gap, at the zone-boundary point k = (0.5, 0, 0), is forbidden or nearly so: its Kane energy 2|p|²/m is under 0.01 eV. The first transition at that point whose mean Kane energy is 1 eV or more lies 2.42 eV higher.", "Direct absorption that is under 1 per μm, but can still matter in a thick piece, begins at the least direct gap of 3.74 eV.", "Some polarisation reaches 1 per μm at 4.20 eV, but from 4.50 to 4.68 eV none does, and only at 5.35 eV do they all. The first polarisation lies at 34° from c and the last at 35° from b, 89° apart. In between, the strongest absorption falls back to 0.26 per μm, at 4.58 eV.", "Up to 11 eV, the mean ε₂, smoothed by 0.1 eV, has 6 peaks, of which the lowest in energy and the most prominent are 1.1 at 5.0 eV, 3.6 at 6.8 eV, 3.2 at 7.5 eV and 1.7 at 8.9 eV.", "The shift exceeds the gap that it corrects, so the strength of the absorption near the edge is uncertain. Where that absorption is strong, the index is uncertain too, even at long wavelengths. In a magnet one shift for all transitions is crude, and those within an ion's own shell, which colour many such crystals, are missing. Local fields would lower the index and the absorption most for light polarised perpendicular to its chains.", "A weaker band lies below the main absorption, and the onset at 1 per μm may be either's.", "The remaining notes are on the crystal's structure and ground state.", "Its volume ends 5% smaller than in the measured structure from which it began. The calculation leaves out thermal and zero-point expansion.", "The magnetic order is undecided, since the lowest states are too close to rank with confidence."]}, "run_times": {"this_property": ["HSE06 single point with band energies (72 atoms, 12 k-points, bands at 6 k-points, spin-polarised): 76 s on 32 vCPUs (AMD EPYC).", "r²SCAN+rVV10 single point with independent-particle optics (72 atoms, 60 k-points, 332 bands, k·p interpolation between the k-points, spin-polarised): 3.5 min on 16 vCPUs (AMD EPYC).", "r²SCAN+rVV10 single point with independent-particle optics (72 atoms, 60 k-points, 1 k-point for the optics, 94 empty bands, spin-polarised): 4.3 min on 16 vCPUs (AMD EPYC).", "Together these used 2.8 vCPU-hours."]}}